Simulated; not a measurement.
{"material": "amorphous Hf₅₉Si₄₁ oxide", "family": "amorphous high-κ oxides", "design": {"base": "Hf", "second": "Si", "second_percent": 41, "third": null, "third_percent": 0, "fourth": null, "fourth_percent": 0, "nitrogen": 0}, "nominal_atomic_percent": {"Hf": 19.67, "O": 66.67, "Si": 13.67}, "method": "One cell of this glass, which learned potentials quenched from the melt and DFT then relaxed. One cell's values scatter about the glass's. Springs kept the hot anions from pairing. So fast a quench leaves more disorder than a real glass has, and the composition may really crystallise or unmix. VASP then calculated the cells in r²SCAN+rVV10 at one k-point, without spin. A cell counts as relaxed if no force is over 0.15 eV/Å. A learned potential proposes how the ions follow a strain or a field, and directions in which it slides are pinned. That can leave one cell's modulus a fifth too high. The moduli are Voigt's averages, an upper bound. Neighbours are counted within 1.32 times the cation's usual distance to its three nearest anions, and their means are over the cations. The mean bond length averages each kind of bond's median. The formation energy is from the elements' crystals and molecules, whose runs had their own cutoff and k-meshes, with no correction. The electrons' responses are plain r²SCAN's. The spectrum is of independent electrons on a finer mesh, with the empty bands raised by HSE06's shift. Tauc's line is fitted where α is 30,000 to 200,000 per cm, and no gap is given where it ends well below the cells' lowest transitions. The index is at 633 nm, from ε∞ in a finite field, with that spectrum's dispersion.", "check_against_measurements": {"summary": "Against measurements on dense films and bulk glasses of oxides and oxynitrides, this method's mean error, and its root-mean-square error in a change, were: density 1% low and 5% (45 cases); Young's modulus 18% low and 21% (29 cases); index 1% high and 3% (34 cases); dielectric constant κ 3% low and 37% (76 cases); Tauc gap 13% low and 23% (31 cases, and 1 with no value). Over amorphous materials of all sorts, they were 1% high and 2% for 50 bond lengths, and 1% high and 13% for 53 coordination numbers. No formation energy or thermal conductivity was compared.", "properties": {"density": {"bar": "met", "least_change_taken_as_resolved": "12%"}, "Young's modulus": {"bar": "missed, with an error in a change of 21% (23% among films), against a bar of 11% and 64% for predicting no change", "least_change_taken_as_resolved": "26%"}, "refractive index": {"bar": "missed, with an error in a change of 4.1% among films, against a bar of 3.5% and 19% for predicting no change", "least_change_taken_as_resolved": "7%"}, "dielectric constant κ": {"bar": "missed, with an error in a change of 37% (45% among films), against a bar of 15% and 90% for predicting no change", "least_change_taken_as_resolved": "57%"}, "Tauc gap": {"bar": "missed, with an error in a change of 23%, against a bar of 9% and 39% for predicting no change", "least_change_taken_as_resolved": "26%"}, "mean bond length": {"bar": "missed, with an error in a change of 2.7% among films, against a bar of 2% and 22% for predicting no change", "least_change_taken_as_resolved": "4%"}, "mean coordination number": {"bar": "missed, with an error in a change of 13% (15% among films), against a bar of 10% and 69% for predicting no change", "least_change_taken_as_resolved": "17%"}}}, "atoms_in_the_cell": {"Hf": 20, "O": 66, "Si": 13}, "density_g_per_cm3": 6.131, "youngs_modulus_gpa": 87.03, "mean_coordination": 5.152, "mean_bond_length_angstrom": 1.946, "formation_energy_ev_per_atom": -3.351, "bulk_modulus_gpa": 68.702, "shear_modulus_gpa": 33.762, "failures": [], "structure_from_the_learned_potential": {"cubic_cell_side_angstrom": 11.079, "positions_angstrom": {"Hf": [[10.525, 1.858, 3.735], [4.478, 7.403, 0.375], [0.67, 6.971, 1.418], [10.14, 5.769, 4.784], [9.459, 2.94, 6.442], [5.769, 10.132, 6.318], [7.879, 5.053, 7.907], [3.659, 1.498, 1.205], [8.226, 1.78, 9.426], [4.465, 1.357, 4.178], [2.036, 3.179, 9.305], [6.069, 9.722, 3.159], [2.972, 9.008, 2.877], [3.642, 8.712, 8.491], [5.575, 6.979, 5.721], [4.917, 4.416, 2.595], [7.671, 5.353, 11.055], [5.557, 10.918, 9.81], [8.737, 11.064, 1.201], [0.582, 10.809, 9.337]], "O": [[4.677, 5.606, 1.037], [6.339, 4.53, 9.671], [5.177, 2.962, 0.621], [3.288, 7.636, 4.218], [0.445, 0.121, 4.424], [3.968, 3.4, 9.402], [8.85, 1.041, 7.599], [2.21, 9.845, 8.907], [4.943, 8.964, 10.035], [4.009, 0.563, 10.612], [8.254, 6.167, 4.381], [1.538, 5.201, 1.396], [1.638, 7.374, 7.853], [0.64, 7.201, 10.463], [8.965, 3.319, 8.481], [9.11, 6.567, 0.961], [0.907, 8.962, 2.438], [9.882, 10.102, 8.742], [1.415, 5.034, 9.164], [7.111, 5.066, 2.074], [2.213, 2.693, 7.414], [8.556, 1.737, 4.886], [4.805, 8.81, 1.905], [4.781, 10.624, 8.0], [7.324, 3.331, 6.383], [8.217, 3.353, 11.059], [4.484, 10.299, 4.443], [6.181, 1.955, 9.359], [4.995, 0.455, 2.39], [2.322, 11.002, 2.043], [10.576, 0.192, 2.167], [0.795, 1.631, 9.407], [9.107, 2.153, 2.166], [6.071, 0.996, 5.575], [8.847, 9.161, 0.778], [3.768, 2.708, 2.834], [2.694, 7.672, 1.373], [3.288, 5.067, 3.592], [0.592, 10.243, 0.13], [0.853, 2.792, 2.723], [9.457, 4.926, 6.68], [6.459, 8.755, 4.92], [7.474, 9.96, 7.354], [1.098, 0.192, 6.96], [9.89, 10.113, 6.133], [3.22, 7.049, 9.737], [10.424, 7.226, 6.231], [3.978, 5.862, 6.003], [8.587, 5.933, 9.451], [0.214, 2.247, 5.819], [6.009, 2.906, 4.037], [1.461, 6.225, 5.403], [2.174, 2.807, 0.45], [9.635, 1.363, 10.873], [5.742, 6.062, 3.844], [1.254, 8.962, 5.783], [10.763, 3.697, 0.576], [10.876, 6.501, 3.115], [2.826, 1.428, 5.264], [7.61, 10.804, 2.747], [6.707, 6.388, 7.105], [6.761, 7.298, 0.177], [4.598, 8.459, 6.741], [7.362, 7.816, 2.56], [9.998, 3.78, 4.472], [7.39, 0.118, 10.659]], "Si": [[9.009, 10.473, 7.44], [8.084, 7.806, 1.044], [7.23, 6.247, 3.186], [7.039, 2.308, 5.163], [1.124, 3.66, 1.391], [1.657, 1.663, 6.35], [1.624, 6.6, 9.364], [2.982, 6.103, 4.759], [0.378, 10.348, 5.762], [5.383, 3.252, 10.083], [0.89, 7.47, 6.37], [9.509, 2.733, 0.729], [0.795, 10.434, 1.7]]}}, "structure_relaxed_by_dft": {"cubic_cell_side_angstrom": 11.057, "positions_angstrom": {"Hf": [[10.5, 1.857, 3.725], [4.459, 7.403, 0.378], [0.65, 6.972, 1.418], [10.111, 5.766, 4.795], [9.449, 2.938, 6.431], [5.707, 10.108, 6.286], [7.883, 5.058, 7.908], [3.665, 1.486, 1.191], [8.23, 1.766, 9.404], [4.456, 1.358, 4.163], [2.031, 3.177, 9.289], [6.078, 9.689, 3.152], [2.972, 9.001, 2.892], [3.616, 8.689, 8.471], [5.574, 6.953, 5.714], [4.924, 4.403, 2.577], [7.637, 5.347, 11.039], [5.561, 10.88, 9.743], [8.717, 0.003, 1.192], [0.558, 10.789, 9.315]], "O": [[4.713, 5.596, 1.006], [6.335, 4.524, 9.637], [5.189, 2.943, 0.609], [3.272, 7.613, 4.224], [0.437, 0.112, 4.415], [3.964, 3.384, 9.375], [8.862, 1.046, 7.57], [2.191, 9.821, 8.918], [4.933, 8.941, 10.012], [4.03, 0.552, 10.576], [8.216, 6.162, 4.407], [1.541, 5.208, 1.379], [1.654, 7.364, 7.837], [0.627, 7.197, 10.441], [8.939, 3.314, 8.463], [9.117, 6.55, 0.971], [0.905, 8.954, 2.447], [9.824, 10.068, 8.74], [1.395, 5.023, 9.133], [7.117, 5.052, 2.08], [2.207, 2.677, 7.402], [8.547, 1.734, 4.86], [4.8, 8.777, 1.917], [4.711, 10.593, 7.964], [7.318, 3.329, 6.365], [8.197, 3.347, 11.026], [4.465, 10.263, 4.435], [6.186, 1.945, 9.321], [4.978, 0.432, 2.389], [2.318, 10.993, 2.033], [10.549, 0.209, 2.172], [0.789, 1.631, 9.398], [9.084, 2.172, 2.164], [6.068, 0.988, 5.536], [8.867, 9.155, 0.794], [3.763, 2.694, 2.818], [2.687, 7.663, 1.384], [3.283, 5.05, 3.563], [0.577, 10.232, 0.137], [0.854, 2.796, 2.715], [9.457, 4.927, 6.68], [6.45, 8.736, 4.922], [7.407, 9.993, 7.369], [1.059, 0.183, 6.964], [9.844, 10.068, 6.12], [3.206, 7.027, 9.731], [10.398, 7.225, 6.239], [3.985, 5.814, 5.982], [8.586, 5.932, 9.458], [0.22, 2.239, 5.791], [5.997, 2.917, 4.018], [1.455, 6.193, 5.403], [2.182, 2.802, 0.442], [9.633, 1.366, 10.852], [5.715, 6.069, 3.813], [1.252, 8.941, 5.768], [10.753, 3.697, 0.561], [10.855, 6.485, 3.12], [2.823, 1.382, 5.263], [7.59, 10.807, 2.739], [6.695, 6.39, 7.121], [6.76, 7.306, 0.187], [4.585, 8.416, 6.728], [7.365, 7.813, 2.563], [9.979, 3.784, 4.474], [7.385, 0.11, 10.631]], "Si": [[8.966, 10.447, 7.426], [8.097, 7.798, 1.044], [7.218, 6.242, 3.186], [7.03, 2.308, 5.139], [1.132, 3.665, 1.384], [1.651, 1.642, 6.341], [1.617, 6.588, 9.349], [2.976, 6.071, 4.747], [0.354, 10.314, 5.75], [5.386, 3.235, 10.046], [0.893, 7.449, 6.359], [9.494, 2.742, 0.726], [0.79, 10.423, 1.707]]}}, "run_times": ["melt and quench on the learned potential PET-MAD-S 1.6 (with VASP's single points, to correct its pressure), 5 runs (99 to 102 atoms): 5,980 to 8,177 s each on 4 vCPUs (AMD EPYC).", "r²SCAN+rVV10 relaxation in VASP, 6 runs (99 to 102 atoms): 258 to 719 s each on 16 vCPUs (AMD EPYC, Intel Xeon).", "r²SCAN response to a field in VASP, 4 runs (102 atoms): 1,196 to 2,881 s each on 16 vCPUs (AMD EPYC, Intel Xeon).", "r²SCAN+rVV10 force constants in VASP, 4 runs (102 atoms): 516 to 762 s each on 16 vCPUs (AMD EPYC, Intel Xeon).", "r²SCAN+rVV10 elastic constants in VASP, 6 runs (99 to 102 atoms): 845 to 1,359 s each on 16 vCPUs (AMD EPYC, Intel Xeon).", "HSE06 levels in VASP, 4 runs (102 atoms): 194 to 267 s each on 16 vCPUs (AMD EPYC, Intel Xeon).", "r²SCAN optical spectrum in VASP, 4 runs (102 atoms): 442 to 910 s each on 16 vCPUs (AMD EPYC, Intel Xeon).", "melt and quench on the learned potential PET-MAD-S 1.6 (102 atoms): 8,624 s on 4 vCPUs (AMD EPYC)."]}